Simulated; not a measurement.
{"formula": "Ba2PdAu", "space_group": "P2_1/m", "property": "plasma frequency and Fermi velocity", "method": {"name": "r²SCAN", "program": "The DFT code and BoltzTraP2 26.3.1", "known_error": "In our tests on 28 metals, its plasma frequencies missed the measured ones by 13% in the median and were mostly too high, most of all in the magnets Fe and FeSn, at 1.7 and 2.6 times the measured."}, "notes": ["BoltzTraP2 interpolated the bands from 1665 irreducible k-points. The sums over the Fermi surface are at 300 K, without spin–orbit coupling. The plasma frequency is Drude's, unscreened. All electrons are taken to have one mean free path λ, which isn't calculated. Correlations that make electrons heavier are left out."], "caution": "The crystal's structure or ground state is in some doubt; see the notes after the results.", "structure": {"cell": {"a": 6.463, "b": 4.766, "c": 8.946, "beta": 110.34}, "sites": [["Ba", "2e", 0.2253, 0.25, 0.4347], ["Ba", "2e", 0.2285, 0.25, 0.928], ["Pd", "2e", 0.6399, 0.25, 0.2852], ["Au", "2e", 0.6493, 0.25, 0.7876]], "relaxed_in": "r²SCAN", "starting_structure": "a calculated one from the Open Quantum Materials Database"}, "values": {"plasma_frequency_eV": 3.64, "rms_fermi_velocity_1e5_m_per_s": 5.27, "resistivity_times_mean_free_path_1e-16_ohm_m2": 20.7, "lowest_plasma_frequency_eV": 3.17, "highest_plasma_frequency_eV": 4.07, "resistivity_times_mean_free_path_along_best_axis_1e-16_ohm_m2": 17.7, "resistivity_times_mean_free_path_along_worst_axis_1e-16_ohm_m2": 26.0}, "ground_state": {"method": "r²SCAN", "program": "dft", "energy_above_hull_meV_per_atom": 0, "magnetic_order": "none"}, "notes_on_the_results": {"notes": ["The plasma frequency is 4.07 eV along b, 3.63 at 3° from c and 3.17 at 3° from the normal to the bc plane, with a root mean square of 3.64. On their own k-mesh, these sums have 0.59 states per eV and atom at the Fermi level.", "The resistivity times λ is 17.7 × 10⁻¹⁶ Ω m² along b, 19.9 at 4° from c and 26.0 at 4° from the normal to the bc plane, with a harmonic mean of 20.7.", "The remaining notes are on the crystal's structure and ground state.", "Learned potentials relaxed some other structures of this formula and put them higher, and DFT didn't calculate them, so one may still be lower."]}, "run_times": {"this_property": ["r²SCAN single point with band energies, 8 runs (8 atoms, 180 k-points): from 11 s (bands at 84 k-points) to 29 s (bands at 833 k-points) on 16 vCPUs (AMD EPYC), summing to 2.6 min.", "BoltzTraP2, band interpolation and Boltzmann transport, 4 runs (8 atoms, 4 bands): from 4 s (84 irreducible k-points) to 19 s (1,665 irreducible k-points) on 4 vCPUs (AMD EPYC), summing to 33 s.", "Together these used 44 vCPU-minutes."]}}